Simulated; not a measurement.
{"formula": "Ru4Ga3Sn", "space_group": "P4/mmm", "property": "plasma frequency and Fermi velocity", "method": {"name": "r²SCAN", "program": "The DFT code and BoltzTraP2 26.3.1", "known_error": "In our tests on 28 metals, its plasma frequencies missed the measured ones by 13% in the median and were mostly too high, most of all in the magnets Fe and FeSn, at 1.7 and 2.6 times the measured."}, "notes": ["BoltzTraP2 interpolated the bands from 432 irreducible k-points. The sums over the Fermi surface are at 300 K, without spin–orbit coupling. The plasma frequency is Drude's, unscreened. All electrons are taken to have one mean free path λ, which isn't calculated. Correlations that make electrons heavier are left out."], "structure": {"cell": {"a": 4.317, "c": 6.107}, "sites": [["Ru", "4i", 0, 0.5, 0.2423], ["Ga", "1a", 0, 0, 0], ["Ga", "1b", 0, 0, 0.5], ["Ga", "1c", 0.5, 0.5, 0], ["Sn", "1d", 0.5, 0.5, 0.5]], "relaxed_in": "r²SCAN", "starting_structure": "a calculated one from the Alexandria database"}, "values": {"plasma_frequency_eV": 6.28, "rms_fermi_velocity_1e5_m_per_s": 5.14, "resistivity_times_mean_free_path_1e-16_ohm_m2": 7.93, "lowest_plasma_frequency_eV": 5.73, "highest_plasma_frequency_eV": 6.53, "resistivity_times_mean_free_path_along_best_axis_1e-16_ohm_m2": 7.54, "resistivity_times_mean_free_path_along_worst_axis_1e-16_ohm_m2": 8.88}, "ground_state": {"method": "r²SCAN", "program": "dft", "energy_above_hull_meV_per_atom": 25, "magnetic_order": "none"}, "notes_on_the_results": {"notes": ["The plasma frequency is 6.53 eV in the ab plane and 5.73 along c, with a root mean square of 6.28. On their own k-mesh, these sums have 0.81 states per eV and atom at the Fermi level.", "The resistivity times λ is 7.54 × 10⁻¹⁶ Ω m² in the ab plane and 8.88 along c, with a harmonic mean of 7.93."]}, "run_times": {"this_property": ["r²SCAN single point with band energies, 2 runs (8 atoms, 392 k-points): 12 s (bands at 75 k-points) and 16 s (bands at 180 k-points) on 4 vCPUs (AMD EPYC).", "r²SCAN single point with band energies, 3 runs (8 atoms, 392 k-points): from 8 s (bands at 432 k-points) to 12 s (bands at 320 k-points) on 16 vCPUs (AMD EPYC), summing to 30 s.", "BoltzTraP2, band interpolation and Boltzmann transport, 3 runs (8 atoms, 9 bands): from 12 s (75 irreducible k-points) to 14 s (432 irreducible k-points) on 4 vCPUs (Intel Xeon), summing to 40 s.", "Together these used 13 vCPU-minutes."]}}